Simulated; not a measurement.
{"formula": "Y2SeS", "space_group": "R-3m", "property": "band gap", "method": {"name": "HSE06, without phonons or spin–orbit coupling", "program": "dft", "known_error": "In our tests HSE06 closed several narrow gaps, of up to 0.3 eV, and an optical one of 0.75 eV. A zero can also be false where the real crystal has a lower symmetry."}, "notes": ["The calculation keeps the crystal's symmetry, so it could miss a gap that needs orbitals or charges to order, or atoms to pair."], "caution": "The crystal's structure or ground state is in some doubt; see the notes after the results.", "values": {"band_gap_eV": 0.0}, "structure": {"cell": {"a": 3.979, "c": 19.748}, "sites": [["Y", "6c", 0, 0, 0.2408], ["Se", "3a", 0, 0, 0], ["S", "3b", 0, 0, 0.5]], "relaxed_in": "r²SCAN", "starting_structure": "a calculated one from the Alexandria database"}, "ground_state": {"method": "r²SCAN", "program": "dft", "energy_above_hull_meV_per_atom": 0, "band_gap_eV": 0.0, "magnetic_order": "none"}, "notes_on_the_results": {"notes": ["The remaining notes are on the crystal's structure and ground state.", "Learned potentials relaxed some other structures of this formula and put them higher, and DFT didn't calculate them, so one may still be lower."]}, "run_times": {"this_property": ["HSE06 single point with band energies (4 atoms, 196 k-points, bands at 7 k-points): 12 s on 16 vCPUs (AMD EPYC)."]}}